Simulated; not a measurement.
{"formula": "MgMnPdAu", "space_group": "F-43m", "property": "orbital make-up of the electronic states", "method": {"name": "r²SCAN, with Löwdin's projections of the states", "program": "our DFT code", "known_error": "In our tests on 61 crystals, our DFT code and VASP agreed within 0.05 eV on a centre and 1 point on a share nine times in ten, but another choice of orbitals often changes a share by 10 to 60% of itself, and typically moves a centre by 0.1 eV, or by 0.3 for an early metal's d and 0.7 for a metal's p."}, "notes": ["Our DFT code projects the states on free atoms' orbitals, made orthogonal by Löwdin's method, and our own script averages over energy, so counts and shares are approximate.", "A shell's centre is the mean energy of the middle 80% of its filled states, over all its element's atoms, and its marks are the means around their 10% and 90% points. Its count includes its share of the bonds, so a formally empty shell has one too.", "Energies are from the Fermi level, and states are counted down to −12 eV. A shell may have gaps between its marks, so its centre is a mean and needn't be a level. Weight in a distant band can pull a mark far out, and the centre too.", "Densities of states are of both spins, and are converged to about 5%, except beside narrow peaks and in dips. Those at the Fermi level are averaged over about 0.1 eV, so beside a steep edge they take in its tail.", "These states are calculated without spin–orbit coupling, which would split Au 5d.", "The remaining notes are on the crystal's structure and ground state.", "r²SCAN can give a metal moments that are too large, or that the real one lacks, and can choose the wrong order."], "caution": "Some of these results are doubtful; see the notes after them.", "values": {"filled_shells": {"Mn 3d": {"electrons_per_atom": 5.4, "centre_eV": -3.5, "lower_mark_eV": -5.4, "upper_mark_eV": -1.9}, "Pd 4d": {"electrons_per_atom": 9.6, "centre_eV": -3.09, "lower_mark_eV": -4.9, "upper_mark_eV": -1.9}, "Au 5d": {"electrons_per_atom": 9.7, "centre_eV": -5.29, "lower_mark_eV": -6.0, "upper_mark_eV": -3.3}}, "states_at_the_fermi_level_per_eV_per_atom": 0.28, "mean_states_per_eV_per_atom_in_ranges_from_the_fermi_level": {"−1.5 to 0 eV": 0.35, "−0.3 to 0 eV": 0.29, "0 to 0.3 eV": 0.29, "0 to 1.5 eV": 0.46}, "shares_at_the_fermi_level_percent": {"Mn 3d": 18, "Pd 4d": 12, "Au 5d": 5, "the rest": 66}, "states_at_the_fermi_level_per_eV_per_atom_of_its_element": {"Mn 3d": 0.2, "Pd 4d": 0.13, "Au 5d": 0.052}}, "structure": {"cell": {"a": 6.365}, "sites": [["Mg", "4a", 0, 0, 0], ["Mn", "4b", 0.5, 0.5, 0.5], ["Pd", "4c", 0.25, 0.25, 0.25], ["Au", "4d", 0.75, 0.75, 0.75]], "relaxed_in": "r²SCAN", "starting_structure": "a calculated one from the Alexandria database"}, "ground_state": {"method": "r²SCAN", "program": "our DFT code", "energy_above_hull_meV_per_atom": 49, "magnetic_order": "antiferromagnetic"}, "notes_on_the_results": {"notes": ["Within 1.5 eV of the Fermi level the density of states, per eV and atom and averaged over about 0.1 eV, is highest (0.69) at +1.20 eV. Within 1.5 eV of the Fermi level it is lowest (0.28) at −1.45 eV.", "The rest of the states lies in shells that aren't named, such as most elements' outer s, or in no orbital, as between the atoms. At the Fermi level it is so large that the named shells are a poor description. Most metals' empty p shells aren't projected on, so their neighbours' counts and shares take in part of that weight.", "The remaining notes are on the crystal's structure and ground state.", "A non-collinear magnetic order, of which none was calculated, is likely to be lower.", "In its magnetic order, a distortion strains the crystal by up to 1.4%, which is averaged out in the structure that is given."]}, "run_times": {"this_property": ["Our DFT code, r²SCAN single point with density of states (16 atoms, 6×6×6 k-mesh, 12×12×12 k-mesh for the density of states, spin-polarised): 1.7 min on 16 vCPUs (Intel Xeon)."]}}